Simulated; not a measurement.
{"formula": "PrPdHg", "space_group": "P-62m", "property": "Bader charges", "method": {"name": "r²SCAN, with Bader's analysis of the density", "program": "our DFT code", "known_error": "In our tests on ten compounds of lanthanides with 4f in the core, our DFT code's charge on the lanthanide was 0.03 to 0.08 e higher than VASP's, and no other element's differed by more."}, "notes": ["Sites are numbered by element in the order of the structure's list, and are given only where an element's atoms differ by 0.05 e or more.", "A Bader charge is not an oxidation state: in a salt it's usually smaller, and in an alloy it also counts how the atoms share the space.", "Our own script averages the atoms' charges, and gives any maximum of the density on a bond between two like atoms of a non-metal or metalloid to those atoms.", "Electrons between the atoms, as in an electride, count as an atom's unless the density has a maximum there.", "The values leave out spin–orbit coupling.", "The remaining notes are on the crystal's structure and ground state.", "Pr is calculated as trivalent, with its 4f electrons held in the core, so their moment and levels are left out. Its PAW file is pslibrary's, regenerated with an added f projector that was set by agreement with VASP.", "The ground state's values with spin–orbit coupling are our DFT code's without it, plus the changes that VASP finds in r²SCAN, since our DFT code can't add it with our PAW files that hold 4f electrons in the core."], "structure": {"cell": {"a": 7.792, "c": 3.964}, "sites": [["Pr", "3f", 0.3997, 0, 0], ["Pd", "1a", 0, 0, 0], ["Pd", "2d", "1/3", "2/3", 0.5], ["Hg", "3g", 0.7377, 0, 0.5]], "relaxed_in": "r²SCAN", "starting_structure": "a calculated one from the Materials Project"}, "values": {"mean_charges_e": {"Pr": 1.54, "Pd": -0.93, "Hg": -0.61}, "charges_of_unlike_sites_e": {"Pd1": -0.58, "Pd2": -1.1}, "mean_basin_volumes_Å3": {"Pr": 20.9, "Pd": 22.9, "Hg": 25.6}}, "ground_state": {"method": "r²SCAN", "program": "our DFT code", "energy_above_hull_meV_per_atom": 0, "magnetic_order_without_4f_moments": "none"}, "run_times": {"this_property": ["Our DFT code, r²SCAN single point with Bader charges (9 atoms, 637 k-points): 62 s on 4 vCPUs (AMD EPYC)."]}}